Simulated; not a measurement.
{"formula": "BaAl4O7", "space_group": "Pnma", "property": "core-level binding energy in X-ray photoemission", "of": {"line": "Al 2p3/2"}, "method": {"name": "HSE06 without the valence electrons' spin–orbit coupling, with a core electron taken out of one atom in a supercell of 96 atoms, and the valence electrons relaxed (ΔSCF)", "program": "dft", "known_error": "In our tests without moments, this calculation in HSE06 missed 25 measured lines of B to Ti by 0.45 eV on average, mostly on the low side."}, "notes": ["The hole leaves the supercell charged. The DFT code adds 0.66 eV for its periodic images, with the electrons' permittivity of 2.8 that it gives in r²SCAN.", "Counted from the valence band's top, an energy tells as much of that top as of the atom's charge, and a spectrum that is counted from the Fermi level would lie higher.", "The sites of Al are numbered as the structure lists them, and a value without a site is the mean over its atoms.", "The energies are the calculation's own, with no measured line to set their scale. In the supercell, the DFT code's search for a lower state of the electrons was off. Satellites, vibrations and surfaces are left out.", "The remaining notes are on the crystal's structure and ground state.", "The gap in r²SCAN is typically 20 to 30% too narrow, by our tests."], "caution": "The crystal's structure or ground state is in some doubt; see the notes after the results.", "values": {"binding_energy_from_the_valence_band_top_eV": 70.46, "binding_energy_from_the_valence_band_top_by_site_eV": {"Al1": 70.25, "Al2": 70.67}, "counted_from": "the valence band's top"}, "structure": {"cell": {"a": 10.263, "b": 12.891, "c": 4.898}, "sites": [["Ba", "4c", 0.1663, 0.25, 0.2266], ["Al", "8d", 0.0922, 0.6319, 0.2937], ["Al", "8d", 0.1569, 0.0016, 0.7997], ["O", "4c", 0.3384, 0.25, 0.7082], ["O", "8d", 0.0693, 0.1162, 0.8025], ["O", "8d", 0.1097, 0.6134, 0.6454], ["O", "8d", 0.1899, 0.5312, 0.1453]], "relaxed_in": "r²SCAN", "starting_structure": "a calculated one from the Materials Project"}, "ground_state": {"method": "r²SCAN", "program": "dft", "energy_above_hull_meV_per_atom": 40, "magnetic_order": "none"}, "notes_on_the_results": {"notes": ["The same calculation in plain r²SCAN gives a mean of 72.79 eV. Part of that difference is the core's own, and alike in all of the element's crystals.", "The remaining notes are on the crystal's structure and ground state.", "The crystal's relaxation began in space group Pmc2_1 with 48 atoms in the primitive cell, and ended within 0.03 Å of the higher symmetry of space group Pnma.", "Another structure of this formula, one built by analogy with a form of SrAl₄O₇, in space group C2/c, lies 23 meV per atom below the crystal."]}, "run_times": {"this_property": ["HSE06 single point (48 atoms, 8 k-points): 1.8 min on 16 vCPUs (AMD EPYC).", "r²SCAN DFPT permittivity and Born charges with their ground state (48 atoms, 16 k-points): 1.9 min on 16 vCPUs (AMD EPYC).", "pydefect, image-charge correction: 2 s on 4 vCPUs (Intel Xeon).", "HSE06 ΔSCF core-level binding energy from a ground state and a spin-polarised core-hole run, 2 runs (96 atoms, 4 k-points): 31 to 38 min each on 32 vCPUs (AMD EPYC).", "r²SCAN single point (48 atoms, 8 k-points): 22 s on 4 vCPUs (AMD EPYC).", "r²SCAN ΔSCF core-level binding energy from a ground state and a spin-polarised core-hole run, 2 runs (96 atoms, 4 k-points): 45 to 62 s each on 16 vCPUs (AMD EPYC).", "Together these used 38 vCPU-hours."]}}